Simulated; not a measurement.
{"formula": "MoAl2", "space_group": "Cmcm", "property": "orbital make-up of the electronic states", "method": {"name": "r²SCAN, with Löwdin's projections of the states", "program": "our DFT code", "known_error": "In our tests on 61 crystals, our DFT code and VASP agreed within 0.05 eV on a centre and 1 point on a share nine times in ten, but another choice of orbitals often changes a share by 10 to 60% of itself, and typically moves a centre by 0.1 eV, or by 0.3 for an early metal's d and 0.7 for a metal's p."}, "notes": ["Our DFT code projects the states on free atoms' orbitals, made orthogonal by Löwdin's method, and our own script averages over energy, so counts and shares are approximate.", "A shell's centre is the mean energy of the middle 80% of its filled states, over all its element's atoms, and its marks are the means around their 10% and 90% points. Its count includes its share of the bonds, so a formally empty shell has one too.", "Energies are from the Fermi level, and states are counted down to −17 eV. A shell may have gaps between its marks, so its centre is a mean and needn't be a level. Weight in a distant band can pull a mark far out, and the centre too.", "Densities of states are of both spins, and are converged to about 5%, except beside narrow peaks and in dips. Those at the Fermi level are averaged over about 0.1 eV, so beside a steep edge they take in its tail.", "The rest of the states lies in shells that aren't named, such as most elements' outer s, or in no orbital, as between the atoms. Most metals' empty p shells aren't projected on, so their neighbours' counts and shares take in part of that weight."], "structure": {"cell": {"a": 3.686, "b": 13.293, "c": 3.678}, "sites": [["Mo", "4c", 0, 0.0964, 0.25], ["Al", "4c", 0, 0.4294, 0.25], ["Al", "4c", 0, 0.7477, 0.25]], "relaxed_in": "r²SCAN", "starting_structure": "a calculated one from the Alexandria database"}, "values": {"filled_shells": {"Mo 4d": {"electrons_per_atom": 5.7, "centre_eV": -2.12, "lower_mark_eV": -4.9, "upper_mark_eV": -0.6}, "Al 3p": {"electrons_per_atom": 2.0, "centre_eV": -3.62, "lower_mark_eV": -7.6, "upper_mark_eV": -1.2}}, "states_at_the_fermi_level_per_eV_per_atom": 0.28, "mean_states_per_eV_per_atom_in_ranges_from_the_fermi_level": {"−1.5 to 0 eV": 0.62, "−0.3 to 0 eV": 0.35, "0 to 0.3 eV": 0.18, "0 to 1.5 eV": 0.41}, "shares_at_the_fermi_level_percent": {"Mo 4d": 83, "Al 3p": 13, "the rest": 4}, "states_at_the_fermi_level_per_eV_per_atom_of_its_element": {"Mo 4d": 0.69, "Al 3p": 0.053}}, "ground_state": {"method": "r²SCAN", "program": "our DFT code", "energy_above_hull_meV_per_atom": 33, "magnetic_order": "none"}, "notes_on_the_results": {"notes": ["Within 1.5 eV of the Fermi level the density of states, per eV and atom and averaged over about 0.1 eV, is highest (1.20) at −1.25 eV. It stays above half of that from −2.83 to −1.02 eV. Within 1.5 eV of the Fermi level it is lowest (0.14) at +0.30 eV."]}, "run_times": {"this_property": ["Our DFT code, r²SCAN single point with density of states (6 atoms, 10×10×10 k-mesh, 6,498-point k-mesh for the density of states): 12 s on 16 vCPUs (AMD EPYC)."]}}